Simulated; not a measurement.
{"formula": "LuCo6Ge6", "space_group": "P6/mmm", "property": "magnetic ground state among collinear orders", "method": {"name": "r²SCAN", "program": "dft", "known_error": "On metals of V to Ni other than oxides and halides in our tests, it told rightly whether a magnet has a net moment or is an antiferromagnet in 82 of 96, made strong magnets' net moments 14% too large on average, and gave moments to 13 of 22 that have no magnetic order. Its competing phases and elements may have used any of our builds. Put on one zero, their energies agreed within 0.13 meV per atom in nine of ten, but about one magnetic run in fifty ended in another state."}, "notes": ["The moments are spins alone, and a site's is that within a sphere whose radius is about 0.4 of its atom's shortest bond.", "r²SCAN puts the magnetic metals Cr, Fe and Co too low in energy beside many of their compounds, so one that has been made can seem unstable, most of all where that element is among its competing phases.", "Plain r²SCAN's moments in the antiferromagnetic metals that we tested were about right where the measured ones are large, but 1 to 2 μB too high where those are about 2 μB or less. Plain r²SCAN also gives moments, small or large, to many metals that have no magnetic order."], "caution": "Some of these results are doubtful; see the notes after them.", "structure": {"cell": {"a": 5.041, "c": 7.748}, "sites": [["Lu", "1a", 0, 0, 0], ["Co", "6i", 0.5, 0, 0.2504], ["Ge", "2c", "1/3", "2/3", 0], ["Ge", "2d", "1/3", "2/3", 0.5], ["Ge", "2e", 0, 0, 0.3438]], "relaxed_in": "r²SCAN", "starting_structure": "a calculated one from the Materials Project"}, "values": {"magnetic_order": "antiferromagnetic", "kind_of_order_is_decided_in_this_method": true, "net_moment_μB_per_formula_unit": 0.0, "site_moments_μB": {"Co": [0.74, -0.74, 0.49, -0.49]}, "list_of_orders": [{"order": "the ground state's order (spins opposed in 2/3 of the Co–Co pairs at 2.53 Å and all at 3.91 Å)", "energy_meV_per_magnetic_atom": -50}, {"order": "spins opposed in all of the Co–Co pairs at 2.53 Å and all at 3.91 Å (0.8 μB on only 2/3 of the Co)", "energy_meV_per_magnetic_atom": -48}, {"order": "no moments", "energy_meV_per_magnetic_atom": -40}, {"order": "parallel spins on Co with the smaller Co opposed (0.3 to 1.2 μB on Co)", "energy_meV_per_magnetic_atom": -24}, {"order": "parallel spins (1.1 μB on Co)", "energy_meV_per_magnetic_atom": 0}]}, "ground_state": {"method": "r²SCAN", "program": "dft", "energy_above_hull_meV_per_atom": 54}, "notes_on_the_results": {"notes": ["By their coarse meshes of k-points, the list's energies can be several meV off.", "Spins are opposed in 2/3 of the Co–Co pairs at 2.52 Å. The spins form alternating (101) layers, 1.9 Å apart. DFT often gives a metal weak moments that the real one lacks, so this one's may not be real.", "This is the lowest state found from 16 collinear starts. The list's distances and energies, per Co, are from rougher runs with fewer k-points, on the structure relaxed from parallel spins. With the two compared states relaxed and with the full k-points, this state lies 55 meV per Co below the state that is the list's zero. The list leaves out further states, from −15.6 up."]}}